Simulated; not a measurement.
{"formula": "BiNbO4", "space_group": "I4_1/a", "property": "band gap under pressure", "method": {"name": "r²SCAN, from cells of slightly less and more volume with the shape and atoms relaxed, at 0 K", "program": "dft", "known_error": "In our tests of r²SCAN on nine mostly stiff crystals without moments, the gap's dE/d ln V was on average 1.0 eV from the measured one and its dE/dP 7 meV per GPa, though a soft crystal's error per GPa can be many times that."}, "notes": ["The slopes leave out spin–orbit coupling, which can change them.", "The remaining notes are on the crystal's structure and ground state.", "With spin–orbit coupling a gap in r²SCAN is usually too narrow, so it needn't be nearer the real one than the gap without."], "caution": "Some of these results are doubtful; see the notes after them.", "values": {"gap_slope_with_pressure_meV_per_GPa": -33.2, "gap_slope_with_log_volume_eV": 4.08, "least_direct_gap_slope_with_log_volume_eV": 3.2, "hydrostatic_bulk_modulus_GPa": 123}, "structure": {"origin_choice": 2, "cell": {"a": 5.322, "c": 11.342}, "sites": [["Bi", "4a", 0, 0.25, 0.125], ["Nb", "4b", 0, 0.25, 0.625], ["O", "16f", 0.1703, 0.0058, 0.7129]], "relaxed_in": "r²SCAN", "starting_structure": "a calculated one from the Open Quantum Materials Database"}, "ground_state": {"method": "r²SCAN", "program": "dft", "energy_above_hull_meV_per_atom": 25, "band_gap_eV": 3.24, "band_gap_with_spin_orbit_eV": 2.96, "magnetic_order": "none"}, "notes_on_the_results": {"notes": ["With 2% less and more volume (steps of 0.02 in ln V), and the shape and atoms relaxed, the pressure changes by +2.57 and −2.36 GPa, which is a bulk modulus of 123 GPa. Each 1% of volume changes a by 0.25% and c by 0.50%.", "The r²SCAN gap changes by −85 meV when squeezed and by +78 meV when stretched, so dE/d ln V is 4.08 eV and dE/dP is −33.2 meV per GPa.", "The least direct gap changes by −68 meV when squeezed and by +61 meV when stretched, so its dE/d ln V is 3.20 eV and its dE/dP is −26.0 meV per GPa.", "In this method a strain lowers the structure's energy, so it is mechanically unstable, and these results are for it with its symmetry kept.", "The remaining notes are on the crystal's structure and ground state.", "The crystal lies 25 meV per atom above another structure of this formula, a measured one (COD 1532718) in space group Pnna.", "Without spin–orbit coupling, a wide gap in r²SCAN of an oxide of Bi is typically within about 10% of the measured edge of absorption."]}, "run_times": {"this_property": ["r²SCAN relaxation in a fixed cell, 5 runs (12 atoms, 245 k-points): from 6 s (1 step) to 10 s (4 steps) on 16 vCPUs (AMD EPYC), summing to 39 s.", "r²SCAN single point with band energies, 3 runs (12 atoms, 75 k-points, bands at 29 k-points): 8 to 11 s each on 4 vCPUs (AMD EPYC), summing to 30 s.", "Together these used 12 vCPU-minutes."]}}